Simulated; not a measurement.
{"formula": "CaZn5", "space_group": "Pnma", "property": "plasma frequency and Fermi velocity", "method": {"name": "r²SCAN", "program": "The DFT code and BoltzTraP2 26.3.1", "known_error": "In our tests on 28 metals, its plasma frequencies missed the measured ones by 13% in the median and were mostly too high, most of all in the magnets Fe and FeSn, at 1.7 and 2.6 times the measured."}, "notes": ["BoltzTraP2 interpolated the bands from 4170 irreducible k-points. The sums over the Fermi surface are at 300 K, without spin–orbit coupling. The plasma frequency is Drude's, unscreened. All electrons are taken to have one mean free path λ, which isn't calculated. Correlations that make electrons heavier are left out."], "caution": "The crystal's structure or ground state is in some doubt; see the notes after the results.", "structure": {"cell": {"a": 12.825, "b": 5.112, "c": 6.496}, "sites": [["Ca", "4c", 0.0913, 0.25, 0.1612], ["Zn", "4c", 0.2804, 0.25, 0.8637], ["Zn", "4c", 0.2975, 0.25, 0.4804], ["Zn", "4c", 0.4746, 0.25, 0.9036], ["Zn", "8d", 0.1389, 0.4994, 0.6717]], "relaxed_in": "r²SCAN", "starting_structure": "a guess, made by putting other elements into another crystal's structure, and relaxing or resizing it with learned potentials"}, "values": {"plasma_frequency_eV": 3.75, "rms_fermi_velocity_1e5_m_per_s": 5.05, "resistivity_times_mean_free_path_1e-16_ohm_m2": 20.1, "lowest_plasma_frequency_eV": 3.06, "highest_plasma_frequency_eV": 4.25, "resistivity_times_mean_free_path_along_best_axis_1e-16_ohm_m2": 16.5, "resistivity_times_mean_free_path_along_worst_axis_1e-16_ohm_m2": 26.8}, "ground_state": {"method": "r²SCAN", "program": "dft", "energy_above_hull_meV_per_atom": 16, "magnetic_order": "none"}, "notes_on_the_results": {"notes": ["The plasma frequency is 4.25 eV along c, 3.85 along b and 3.06 along a, with a root mean square of 3.75. On their own k-mesh, these sums have 0.37 states per eV and atom at the Fermi level.", "The resistivity times λ is 16.5 × 10⁻¹⁶ Ω m² along c, 19.6 along b and 26.8 along a, with a harmonic mean of 20.1.", "The remaining notes are on the crystal's structure and ground state.", "The crystal lies 16 meV per atom above another structure of this formula, one from the Materials Project in space group P6/mmm."]}, "run_times": {"this_property": ["r²SCAN single point with band energies, 13 runs (24 atoms, 96 k-points): from 31 s (bands at 231 k-points) to 5.9 min (bands at 1,508 k-points) on 16 vCPUs, summing to 35 min.", "BoltzTraP2, band interpolation and Boltzmann transport, 5 runs (24 atoms, 8 bands): from 3 s (42 irreducible k-points) to 14 s (1,508 irreducible k-points) on 4 vCPUs (AMD EPYC), summing to 34 s.", "BoltzTraP2, band interpolation and Boltzmann transport (24 atoms, 8 bands, 4,170 irreducible k-points): 56 s on 32 vCPUs (AMD EPYC).", "Together these used 9.9 vCPU-hours."]}}